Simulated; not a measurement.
{"formula": "CsRbOsF6", "space_group": "P312", "property": "effective masses", "method": {"name": "r²SCAN without spin–orbit coupling or phonons, as the bare bands' conductivity masses, averaged over each edge's carriers at 300 K", "program": "The DFT code and BoltzTraP2 26.3.1"}, "notes": ["A carrier's mass is the harmonic mean over directions.", "The distance to the next band is the least at one k-point, among the states within 0.1 eV of the edge.", "The masses are averaged over magnetic domains.", "A density-of-states mass is that of one band with both spins which would hold as many carriers.", "Spin–orbit coupling on its heavy atoms can change the masses markedly.", "The moments are held in their order, which a real crystal may have lost at 300 K. Another order, even of nearly the same energy, can halve or double a heavy mass.", "Values are capped at 50 mₑ. A heavier mass is only rough, and the interpolation's noise can make it far too light.", "The remaining notes are on the crystal's structure and ground state.", "The magnetic orders were compared without spin–orbit coupling, which is strong on Os, and can change which is lowest.", "r²SCAN can choose the wrong magnetic order, or give one to a crystal that really has none."], "caution": "Some of these results are doubtful; see the notes after them.", "values": {"electron_mass_mₑ": "over 50", "electron_masses_by_direction_mₑ": {"in the ab plane": "over 50", "along c": "over 50"}, "electron_density_of_states_mass_mₑ": 22, "effective_density_of_conduction_states_at_300_K_per_cm3": 2.6e+21, "conduction_bottom_at": "M", "distance_to_the_next_conduction_band_of_its_spin_eV": 0.0, "distance_to_the_conduction_bottom_of_the_other_spin_eV": 2.15, "hole_mass_mₑ": "over 50", "hole_masses_by_direction_mₑ": {"in the ab plane": "over 50", "along c": "over 50"}, "hole_density_of_states_mass_mₑ": 17, "effective_density_of_valence_states_at_300_K_per_cm3": 1.7e+21, "valence_top_at": "M", "distance_to_the_next_valence_band_of_its_spin_eV": "over 3", "distance_to_the_valence_top_of_the_other_spin_eV": 0.61}, "structure": {"cell": {"a": 6.516, "c": 5.696}, "sites": [["Cs", "1a", 0, 0, 0], ["Rb", "1d", "1/3", "2/3", 0.5], ["Os", "1f", "2/3", "1/3", 0.5], ["F", "6l", 0.4206, 0.0889, 0.6978]], "relaxed_in": "r²SCAN", "starting_structure": "a calculated one from the Alexandria database"}, "ground_state": {"method": "r²SCAN", "program": "dft", "energy_above_hull_meV_per_atom": 67, "magnetic_order": "ferromagnetic", "kind_of_order_is_decided_in_this_method": false}, "notes_on_the_results": {"notes": ["Electrons, whose edge lies at M: 160 mₑ in the ab plane and 83 along c, with a harmonic mean of 120. Their density-of-states mass, that of one band with both spins which would hold as many carriers as all their valleys do, is 22.1 mₑ. At the edge's own wavevector, the next band of its spin lies 0.04 eV higher. Among the states within 0.1 eV of the edge, that vertical distance falls to zero. The other spin's edge lies about 2.15 eV higher.", "Holes, whose edge lies at M: 160 mₑ in the ab plane and 66 along c, with a harmonic mean of 110. Their density-of-states mass, that of one band with both spins which would hold as many carriers as all their valleys do, is 16.7 mₑ. At the edge's own wavevector, the next band of its spin lies 4.46 eV lower. Among the states within 0.1 eV of the edge, that vertical distance falls to about 4.39 eV. The other spin's edge lies about 0.61 eV lower.", "The gap of these bands, 0.73 eV, is well under HSE06's, 2.30, so their edges may be other states than the real ones, or have other shapes.", "The remaining notes are on the crystal's structure and ground state.", "The magnetic order is undecided, since the lowest states are too close to rank with confidence.", "A distortion to a lower symmetry strains the crystal by up to 0.6% and shifts atoms by up to 0.05 Å, which is averaged out in the structure that is given.", "Without a U, the gap in r²SCAN of a compound with moments on an open d shell can be several times too narrow.", "By the formula's charges, its Os has four 5d electrons, and in an octahedron spin–orbit coupling usually leaves such an ion with no moment (J = 0). So the real crystal may well have no moments on Os, and no order of them. In our tests K₂OsBr₆ and Ba₂YIrO₆ kept their moments even with the coupling, though both are really non-magnetic (Warzanowski et al., doi:10.1103/PhysRevB.108.125120, 2023; and Hammerath et al., arXiv:1707.06027, 2017)."], "on_the_method": {"known_error": "We have no test on magnets or on bands as narrow as its electrons' and holes', whose masses depend strongly on the functional, and whose real carriers often hop as small polarons."}}, "run_times": {"this_property": ["r²SCAN single point with band energies, 4 runs (9 atoms, 192 k-points, spin-polarised): from 18 s to 69 s (both of those: bands at 320 k-points) on 16 vCPUs, summing to 2.4 min.", "BoltzTraP2, band interpolation and Boltzmann transport (9 atoms, 3 bands, 77 irreducible k-points): 3 s on 4 vCPUs (AMD EPYC).", "Together these used 38 vCPU-minutes."]}}